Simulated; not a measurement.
{"formula": "Sc3MgO", "space_group": "Cm", "property": "orbital make-up of the electronic states", "method": {"name": "r²SCAN, with Löwdin's projections of the states", "program": "our DFT code", "known_error": "In our tests on 61 crystals, our DFT code and VASP agreed within 0.05 eV on a centre and 1 point on a share nine times in ten, but another choice of orbitals often changes a share by 10 to 60% of itself, and typically moves a centre by 0.1 eV, or by 0.3 for an early metal's d and 0.7 for a metal's p."}, "notes": ["Our DFT code projects the states on free atoms' orbitals, made orthogonal by Löwdin's method, and our own script averages over energy, so counts and shares are approximate.", "A shell's centre is the mean energy of the middle 80% of its filled states, over all its element's atoms, and its marks are the means around their 10% and 90% points. Its count includes its share of the bonds, so a formally empty shell has one too.", "What a shell has below the lowest energy that is counted, as in the 2s bands of N, O and F, is left out, so its count can be short.", "Energies are from the Fermi level, and states are counted down to −12 eV. A shell may have gaps between its marks, so its centre is a mean and needn't be a level. Weight in a distant band can pull a mark far out, and the centre too.", "Densities of states are of both spins, and are converged to about 5%, except beside narrow peaks and in dips. Those at the Fermi level are averaged over about 0.1 eV, so beside a steep edge they take in its tail.", "The rest of the states lies in shells that aren't named, such as most elements' outer s, or in no orbital, as between the atoms. Most metals' empty p shells aren't projected on, so their neighbours' counts and shares take in part of that weight.", "The d shell of Sc is wide enough to take in part of the neighbours' states, so its weight in the filled states and at the Fermi level can be too high."], "values": {"filled_shells": {"Sc 3d": {"electrons_per_atom": 1.9, "centre_eV": -1.3, "lower_mark_eV": -5.7, "upper_mark_eV": -0.2}, "O 2p": {"electrons_per_atom": 5.0, "centre_eV": -6.63, "lower_mark_eV": -7.1, "upper_mark_eV": -5.8}}, "states_at_the_fermi_level_per_eV_per_atom": 0.67, "mean_states_per_eV_per_atom_in_ranges_from_the_fermi_level": {"−1.5 to 0 eV": 0.71, "−0.3 to 0 eV": 0.62, "0 to 0.3 eV": 0.7, "0 to 1.5 eV": 0.88}, "shares_at_the_fermi_level_percent": {"Sc 3d": 88, "O 2p": 1, "the rest": 11}, "states_at_the_fermi_level_per_eV_per_atom_of_its_element": {"Sc 3d": 0.98, "O 2p": 0.031}}, "structure": {"cell": {"a": 11.075, "b": 6.391, "c": 5.565, "beta": 110.06}, "sites": [["Sc", "2a", 0, 0, 0], ["Sc", "2a", 0.2572, 0, 0.5467], ["Sc", "4b", 0.0035, 0.2358, 0.4993], ["Sc", "4b", 0.2499, 0.2462, 0.0195], ["Mg", "2a", 0.5034, 0, 0.0073], ["Mg", "2a", 0.7485, 0, 0.5108], ["O", "2a", 0.1273, 0, 0.7744], ["O", "2a", 0.8742, 0, 0.2215]], "relaxed_in": "r²SCAN", "starting_structure": "a calculated one from the Alexandria database"}, "ground_state": {"method": "r²SCAN", "program": "our DFT code", "energy_above_hull_meV_per_atom": 81, "magnetic_order": "none"}, "notes_on_the_results": {"notes": ["Within 1.5 eV of the Fermi level the density of states, per eV and atom and averaged over about 0.1 eV, is highest (1.18) at −0.45 eV. It stays above half of that from −0.93 to −0.18 eV. Within 1.5 eV of the Fermi level it is lowest (0.50) at −1.25 eV.", "The remaining notes are on the crystal's structure and ground state.", "The crystal lies 81 meV per atom above another structure of this formula, one from OQMD in space group Pm-3m."]}, "run_times": {"this_property": ["Our DFT code, r²SCAN single point with density of states (10 atoms, 7×7×7 k-mesh, 13×13×13 k-mesh for the density of states): 41 s on 16 vCPUs (AMD EPYC)."]}}